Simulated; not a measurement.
{"formula": "C8H10N4O4S", "space_group": "P-1", "property": "relaxed structure and formation energy", "method": {"name": "r²SCAN+rVV10", "program": "dft", "known_error": "On molecular and organic crystals with hydrogen in our tests, none with a Hubbard U, it put 14 formation energies 0.1 eV per atom below their measured enthalpies, and made volumes 5% too small, on average. Its competing phases and elements may have used any of our builds. Put on one zero, their energies agreed within 0.13 meV per atom in nine of ten, but about one magnetic run in fifty ended in another state."}, "notes": ["The hull is built from a list of measured and predicted phases of these elements, in the same method. Most of those were relaxed by a learned potential and then loosely by DFT, which in a few left the potential's cell as it was.", "The formation energy leaves out zero-point energy, which matters with so much hydrogen, and in our tests those of compounds rich in N–H bonds lay 0.06 to 0.19 eV per atom below their measured enthalpies.", "The cohesive energy is relative to free atoms, and not to free molecules.", "An organic compound can lie far above the hull and still keep, since its bonds change only over high barriers.", "The groups are judged by their atoms' distances, and leave out bonds to metals.", "A label such as C1 counts that element's sites, in the structure's order.", "The formation energy is relative to graphite, H₂ molecules, O₂ molecules, N₂ molecules and orthorhombic S₈.", "Our list of phases has no other structure of this formula, so none was compared."], "caution": "Some of these results are doubtful; see the notes after them.", "structure": {"cell": {"a": 5.999, "b": 7.166, "c": 12.184, "alpha": 76.04, "beta": 84.74, "gamma": 88.4}, "sites": [["C", "2i", 0.0822, 0.3271, 0.3973], ["C", "2i", 0.09, 0.2459, 0.6011], ["C", "2i", 0.1301, 0.7525, 0.5872], ["C", "2i", 0.1253, 0.8304, 0.3861], ["C", "2i", 0.1622, 0.1948, 0.9896], ["C", "2i", 0.1923, 0.3243, 0.4926], ["C", "2i", 0.2183, 0.2537, 0.6991], ["C", "2i", 0.2359, 0.8319, 0.4806], ["H", "2i", -0.0032, 0.066, 0.8157], ["H", "2i", 0.1009, 0.6894, 0.9374], ["H", "2i", 0.1313, 0.6864, 0.079], ["H", "2i", 0.1577, 0.3909, 0.3127], ["H", "2i", 0.2118, 0.8875, 0.3032], ["H", "2i", 0.357, 0.3871, 0.4834], ["H", "2i", 0.3959, 0.062, 0.9007], ["H", "2i", 0.3733, 0.4483, 0.1474], ["H", "2i", 0.4016, 0.8918, 0.4712], ["H", "2i", 0.4518, 0.6028, 0.208], ["O", "2i", 0.1699, 0.6528, 0.7789], ["O", "2i", 0.3321, 0.5687, 0.1674], ["O", "2i", 0.3948, 0.3434, 0.6849], ["O", "2i", 0.4123, 0.8546, 0.6753], ["N", "2i", 0.0376, 0.7228, 0.0102], ["N", "2i", 0.1313, 0.1564, 0.8033], ["N", "2i", 0.246, 0.753, 0.6873], ["N", "2i", 0.253, 0.1455, 0.8954], ["S", "2i", 0.3096, 0.1455, 0.1074]], "relaxed_in": "r²SCAN+rVV10", "before_relaxation": {"source": "a measured one from the Crystallography Open Database", "space_group": "P-1", "cell": {"a": 6.062, "b": 7.399, "c": 12.266, "alpha": 75.97, "beta": 85.11, "gamma": 88.9}, "sites": [["C", "2i", 0.0812, 0.3227, 0.4017], ["C", "2i", 0.0854, 0.2471, 0.6047], ["C", "2i", 0.1275, 0.756, 0.5834], ["C", "2i", 0.1269, 0.828, 0.3837], ["C", "2i", 0.1675, 0.1924, 0.9897], ["C", "2i", 0.1882, 0.3231, 0.4973], ["C", "2i", 0.2128, 0.2538, 0.7034], ["C", "2i", 0.2348, 0.8315, 0.4784], ["H", "2i", 0.024, 0.079, 0.811], ["H", "2i", 0.074, 0.684, 0.9551], ["H", "2i", 0.098, 0.689, 0.0745], ["H", "2i", 0.1493, 0.3749, 0.3284], ["H", "2i", 0.1979, 0.877, 0.3106], ["H", "2i", 0.3323, 0.3753, 0.4897], ["H", "2i", 0.367, 0.07, 0.9021], ["H", "2i", 0.367, 0.468, 0.1476], ["H", "2i", 0.3784, 0.8843, 0.4714], ["H", "2i", 0.432, 0.595, 0.1938], ["O", "2i", 0.1649, 0.6638, 0.7756], ["O", "2i", 0.3305, 0.562, 0.1638], ["O", "2i", 0.3838, 0.3444, 0.6913], ["O", "2i", 0.4068, 0.8572, 0.6726], ["N", "2i", 0.0224, 0.7174, 0.0131], ["N", "2i", 0.1287, 0.1524, 0.8053], ["N", "2i", 0.2417, 0.759, 0.6843], ["N", "2i", 0.2498, 0.1362, 0.8984], ["S", "2i", 0.3117, 0.1422, 0.1076]]}}, "values": {"formation_energy_eV_per_atom": -0.252, "energy_above_hull_meV_per_atom": 303, "cohesive_energy_eV_per_atom": 4.65, "band_gap_eV": 1.56, "gap_is_direct": false, "least_direct_gap_eV": 1.69, "density_g_per_cm3": 1.69, "volume_Å3_per_atom": 9.37, "magnetic_order": "none", "covalent_groups_of_non_metals_per_formula_unit": {"C8H8N4O3S": 1, "H2O": 1}, "dimensions_of_bonding": 0, "is_polar": false, "nearest_neighbours_Å": {"H–O": 0.97, "H–N": 1.01, "C–H": 1.08, "C–O": 1.23, "O–N": 1.23, "C–N": 1.32, "C–C": 1.38, "C–S": 1.71}, "neighbours": {"C1, C4, C6 and C8": "1 H at 1.08 Å and 2 C at 1.38 to 1.40 Å (C–C–C 118 to 121°)", "C2": "3 C (2 at 1.40 and 1 at 1.49 Å)", "C3": "2 C at 1.39 Å and 1 N at 1.46 Å", "C5": "2 N at 1.32 and 1.35 Å (120° apart) and 1 S at 1.71 Å", "C7": "1 O at 1.23 Å, 1 N at 1.36 Å and 1 C at 1.49 Å", "H1 and H7": "1 N at 1.03 Å, facing 1 S at 2.29 to 2.39 Å (N–H···S 166 to 171°)", "H2": "1 N at 1.01 Å, facing 1 O at 2.02 Å (N–H···O 168°)", "H3": "1 N at 1.03 Å, facing 1 O at 1.75 Å (N–H···O 159°)", "H4, H5, H6 and H9": "1 C at 1.08 Å", "H8": "1 O at 0.97 Å, facing 1 S at 2.38 Å (O–H···S 156°)", "H10": "1 O at 0.98 Å, facing 1 O at 1.78 Å (O–H···O 163°)", "O1 and O4": "1 N at 1.23 Å", "O2": "2 H at 0.97 and 0.98 Å (108° apart)", "O3": "1 C at 1.23 Å", "N1": "2 H at 1.01 and 1.03 Å (118° apart) and 1 C at 1.32 Å", "N2 and N4": "1 H at 1.03 Å, 1 C at 1.35 to 1.36 Å and 1 N at 1.38 Å (C–N–N 119 to 121°)", "N3": "2 O at 1.23 Å (124° apart) and 1 C at 1.46 Å", "S": "1 C at 1.71 Å"}, "lowest_mixture_of_other_formulas": [{"formula": "(NH4)2SO4", "space_group": "Pna2_1", "share_of_atoms": 0.357, "formation_energy_eV_per_atom": -0.92, "structure_is_from": "the Materials Project"}, {"formula": "NH4CH2O2N", "space_group": "Ibam", "share_of_atoms": 0.291, "formation_energy_eV_per_atom": -0.731, "structure_is_from": "the Materials Project"}, {"formula": "C", "share_of_atoms": 0.27}, {"formula": "N2", "space_group": "P4_2/mnm", "share_of_atoms": 0.042, "formation_energy_eV_per_atom": -0.047, "structure_is_from": "the Materials Project"}, {"formula": "(NH4)2S5", "space_group": "P2_1/c", "share_of_atoms": 0.04, "formation_energy_eV_per_atom": -0.3, "structure_is_from": "the Materials Project"}], "energy_above_that_mixture_meV_per_atom": 303}, "measured": ["Measured at 120 K: a = 6.062 Å, b = 7.399 Å, c = 12.266 Å, α = 75.97°, β = 85.11° and γ = 88.90° (Acta Crystallographica E, 2006; COD 2209262). The relaxed volume is 4.8% smaller. In the measured cell, the relaxed fractional coordinates put every atom but H within 0.11 Å of its measured place, and every H within 0.26 Å. A measured place of H is often rough, above all where it was found with X-rays, which hardly see H and put it too near the atom that it is bonded to."], "notes_on_the_results": {"notes": ["DFT reaches this structure both by itself and after a learned potential has taken the relaxation's first steps. No distortion of lower symmetry was looked for, except any that an order of spins or orbitals brings, so the crystal may be unstable against one.", "The strongest bonds, judged by their lengths, form separate C₈H₈O₃N₄S and H₂O groups, and the shortest contact between those is H–O at 1.75 Å. Between atoms other than H it is O–O at 2.73 Å.", "No moments survive from a start with parallel spins.", "The band gap is indirect, from the zone-boundary point k = (0, 0, 0.5) to the zone-boundary point k = (0.5, 0.5, 0.5). The least direct gap lies at the zone-boundary point k = (0.5, 0.5, 0.5). Here k is in the reciprocal axes of the conventional cell.", "In our tests on crystals of molecules, so narrow a gap in r²SCAN+rVV10 was typically 25 to 40% narrower than HSE06's, which may itself be too narrow."]}, "run_times": {"relaxation_and_ground_state": ["The learned potential PET-MAD, first guess at the structure, which DFT may not use (54 atoms): 36 s on 4 vCPUs (AMD EPYC).", "r²SCAN+rVV10 single point, 2 runs (54 atoms, 18 k-points, spin-polarised): 11 to 12 s each on 16 vCPUs (AMD EPYC).", "r²SCAN+rVV10 relaxation, 4 runs (54 atoms): from 17 s (18 k-points, 6 steps) to 37 s (18 k-points, 14 steps) on 16 vCPUs (AMD EPYC), summing to 93 s.", "r²SCAN+rVV10 single point with band energies, 2 runs (54 atoms, 24 k-points): 17 s (bands at 59 k-points) and 35 s (bands at 105 k-points) on 16 vCPUs (AMD EPYC).", "Together these used 47 vCPU-minutes."]}}